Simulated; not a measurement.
{"material": "monolayer PdSe₂ on Ta(100)", "family": "contacts to monolayer semiconductors", "design": {"channel": "PdSe2", "contact": "Ta", "face": "(100)"}, "system": "monolayer PdSe₂ on Ta(100)", "channel": "PdSe₂", "contact": "Ta", "contact_structure": "bcc", "contact_face": "(100)", "method": "One unstrained sheet on a slab of the contact, relaxed in r²SCAN+rVV10 by our DFT code, with 0.1 eV of Gaussian smearing, from a structure that the learned potential PET-MAD had chosen and relaxed. The free sheet's HSE06 band edges, with spin–orbit shifts from r²SCAN in VASP, are placed by the electrostatic potential at the sheet's innermost atoms. The values are the cells' weighted mean.", "check_against_measurements": {"summary": "Against published spectra of 18 monolayers on clean conductors (such as those of Bruix et al.), hole barriers were 0.20 eV off (root mean square, and 0.64 at worst), and the change from one channel to another 0.13 eV off, while three monolayer transistors' electron barriers (Xing et al. and Liu et al.) were 0.16 to 0.63 eV under the calculated ones. The change from one contact to another is much less sure: in those spectra it was 0.23 eV off, no better than predicting no change (0.20), and in devices, mostly of thicker flakes that were calculated as one sheet, it was 0.34 eV off against 0.42, a gain that rests on one laboratory's series, with only 5 of 14 large calculated changes measured at half their size or more. One more measured contact gave no result, as its relaxation didn't settle. A later comparison, with one spectrum each of MoSSe, WSSe, PtTe₂, phosphorene, arsenene and PbI₂ (such as that of Sakano et al.), was worse: their hole barriers were 0.38 eV off (0.73 for phosphorene), and a change of channel 0.41 eV, against 0.73 for predicting none. Beyond those, only the dichalcogenides of Mo and W, PtSe₂, InSe and GaSe were compared. The other properties, the metallic compounds and most of the other contacts weren't.", "properties": {"electron barrier": {"bar": "missed, with an error of 0.23 eV in a change of contact in spectra, against 0.20 for predicting no change, though it met the bar in devices and, over all the spectra, for a change of channel", "least_change_taken_as_resolved": "0.45 eV"}, "hole barrier": {"bar": "missed, with an error of 0.23 eV in a change of contact in spectra, against 0.20 for predicting no change, though it met the bar in devices and, over all the spectra, for a change of channel", "least_change_taken_as_resolved": "0.45 eV"}}, "failed": {"a barrier's change between two contacts, against spectra": "an error in a change of 0.23 eV, against a bar of 0.40 and 0.20 for predicting no change, though it beat that against devices"}}, "limits": "This is an ideal, clean and static contact to an undoped sheet, unlike a metal that is evaporated straight onto one. The free sheet's edges are moved rigidly, which leaves out the contact's screening of the gap and the mixing of their states. Barriers read from transistors can be far lower. Only pure Fe, Co and Ni have spin, and no charge density wave is looked for, though a contact's free top layer can relax into one. The sheet can shift one thin slab's work function by up to about 0.3 eV.", "caution": "Some of these results are doubtful; see the notes after them.", "definitions": "The electron barrier is the sheet's conduction edge less the Fermi level, and the hole barrier the Fermi level less its valence edge. The spacing is between the two facing planes of atoms. The work of separation parts the two without letting either relax.", "free_sheet": {"structure": "pentagonal", "lattice_A": [5.642, 5.847], "ionisation_energy_eV": 5.971, "electron_affinity_eV": 3.726}, "values": {"electron_barrier_eV": 1.308, "hole_barrier_eV": 0.937, "work_function_of_slab_underside_eV": 3.881, "vacuum_level_change_on_adding_sheet_eV": 1.368, "rigid_work_of_separation_J_per_m2": 6.418, "spacing_between_outer_planes_A": 1.585}, "cells": [{"contact_thickness": "5 planes", "contact_strains": [0.0419, -0.0286], "area_A2": 197.9, "weight": 0.5, "values": {"electron_barrier_eV": 1.304, "hole_barrier_eV": 0.941, "work_function_of_slab_underside_eV": 3.879, "vacuum_level_change_on_adding_sheet_eV": 1.312, "rigid_work_of_separation_J_per_m2": 6.375, "spacing_between_outer_planes_A": 1.564}, "largest_force_eV_per_A": 0.026, "structure_from_learned_potential": {"cell_A": [[0.0, 11.693, 0.0], [-16.925, 0.0, 0.0], [0.0, 0.0, 24.922]], "symbols": ["Se", "Se", "Pd", "Pd", "Se", "Se", "Se", "Se", "Pd", "Pd", "Se", "Se", "Se", "Se", "Pd", "Pd", "Se", "Se", "Se", "Se", "Pd", "Pd", "Se", "Se", "Se", "Se", "Pd", "Pd", "Se", "Se", "Se", "Se", "Pd", "Pd", "Se", "Se", "Ta", "Ta", "Ta", "Ta", "Ta", "Ta", "Ta", "Ta", "Ta", "Ta", "Ta", "Ta", "Ta", "Ta", "Ta", "Ta", "Ta", "Ta", "Ta", "Ta", "Ta", "Ta", "Ta", "Ta", "Ta", "Ta", "Ta", "Ta", "Ta", "Ta", "Ta", "Ta", "Ta", "Ta", "Ta", "Ta", "Ta", "Ta", "Ta", "Ta", "Ta", "Ta", "Ta", "Ta", "Ta", "Ta", "Ta", "Ta", "Ta", "Ta", "Ta", "Ta", "Ta", "Ta", "Ta", "Ta", "Ta", "Ta", "Ta", "Ta", "Ta", "Ta", "Ta", "Ta", "Ta", "Ta", "Ta", "Ta", "Ta", "Ta", "Ta", "Ta", "Ta", "Ta", "Ta", "Ta", "Ta", "Ta", "Ta", "Ta", "Ta", "Ta", "Ta", "Ta", "Ta", "Ta", "Ta", "Ta", "Ta", "Ta"], "positions_A": [[-10.454, -0.676, 17.922], [-9.499, 2.85, 17.074], [-9.219, 0.621, 16.238], [-5.802, 5.675, 14.89], [-7.848, 4.347, 15.58], [-7.184, 1.082, 14.524], [-11.357, 5.649, 15.434], [-10.583, 8.62, 17.708], [-9.685, 7.282, 15.804], [-5.088, 9.936, 14.963], [-9.831, 10.654, 14.492], [-7.785, 8.114, 14.585], [-5.469, 0.011, 16.753], [-4.307, 2.982, 14.597], [-3.401, 0.853, 15.839], [0.068, 3.422, 15.855], [-1.45, 4.795, 14.445], [-0.99, 1.276, 15.582], [-4.613, 6.41, 16.924], [-5.376, 8.634, 17.148], [-3.454, 7.426, 14.847], [-0.422, 9.574, 14.887], [-2.645, 10.252, 15.994], [-1.026, 7.408, 16.108], [0.692, -1.2, 17.082], [2.858, 3.034, 17.46], [1.626, 1.236, 16.244], [5.132, 3.414, 16.503], [3.133, 4.185, 14.354], [5.158, 1.667, 14.538], [1.436, 4.978, 17.115], [2.297, 8.868, 16.47], [1.414, 6.741, 15.002], [4.469, 10.0, 16.94], [2.476, 11.438, 14.49], [4.44, 8.717, 14.476], [-2.787, 9.747, 13.444], [-0.95, 7.182, 13.559], [-7.439, 10.401, 13.408], [-5.574, 7.8, 13.306], [-3.735, 5.208, 13.323], [-1.887, 2.468, 13.433], [0.038, 0.093, 13.486], [-12.176, 11.052, 13.345], [-10.229, 8.36, 13.33], [-8.49, 5.803, 13.498], [-6.692, 3.345, 13.488], [-4.734, 0.621, 13.44], [-14.995, 9.067, 13.591], [-13.13, 6.471, 13.438], [-11.289, 3.96, 13.43], [-9.474, 1.344, 13.323], [-16.055, 4.558, 13.344], [-14.14, 1.945, 13.267], [-0.428, 9.439, 11.86], [-15.525, 6.853, 11.842], [-5.142, 10.08, 11.785], [-3.24, 7.497, 11.776], [-1.423, 4.863, 11.712], [-16.483, 2.268, 11.759], [-14.583, 11.333, 11.73], [-9.831, 10.714, 11.728], [-7.952, 8.101, 11.741], [-6.144, 5.522, 11.783], [-4.261, 2.902, 11.762], [-2.358, 0.292, 11.799], [-12.69, 8.749, 11.731], [-10.81, 6.149, 11.742], [-8.978, 3.603, 11.787], [-7.045, 1.0, 11.745], [-13.63, 4.247, 11.685], [-11.775, 1.627, 11.709], [-15.044, 9.095, 10.11], [-13.164, 6.496, 10.11], [-2.821, 9.744, 10.11], [-0.94, 7.146, 10.11], [-15.984, 4.547, 10.11], [-14.104, 1.949, 10.11], [-12.223, 11.044, 10.11], [-7.522, 10.394, 10.11], [-5.642, 7.795, 10.11], [-3.761, 5.197, 10.11], [-1.88, 2.598, 10.11], [0.0, 0.0, 10.11], [-10.343, 8.445, 10.11], [-8.462, 5.847, 10.11], [-6.582, 3.248, 10.11], [-4.701, 0.65, 10.11], [-11.283, 3.898, 10.11], [-9.403, 1.299, 10.11], [-12.694, 8.77, 8.429], [-10.813, 6.171, 8.429], [-0.47, 9.419, 8.429], [-15.514, 6.821, 8.429], [-13.634, 4.222, 8.429], [-11.753, 1.624, 8.429], [-9.873, 10.719, 8.429], [-5.171, 10.069, 8.429], [-3.291, 7.471, 8.429], [-1.41, 4.872, 8.429], [-16.454, 2.274, 8.429], [-14.574, 11.368, 8.429], [-7.992, 8.12, 8.429], [-6.112, 5.522, 8.429], [-4.231, 2.923, 8.429], [-2.351, 0.325, 8.429], [-8.932, 3.573, 8.429], [-7.052, 0.974, 8.429], [-10.343, 8.445, 7.0], [-8.462, 5.847, 7.0], [-15.044, 9.095, 7.0], [-13.164, 6.496, 7.0], [-11.283, 3.898, 7.0], [-9.403, 1.299, 7.0], [-7.522, 10.394, 7.0], [-2.821, 9.744, 7.0], [-0.94, 7.146, 7.0], [-15.984, 4.547, 7.0], [-14.104, 1.949, 7.0], [-12.223, 11.044, 7.0], [-5.642, 7.795, 7.0], [-3.761, 5.197, 7.0], [-1.88, 2.598, 7.0], [0.0, 0.0, 7.0], [-6.582, 3.248, 7.0], [-4.701, 0.65, 7.0]]}, "structure_after_dft": {"cell_A": [[0.0, 11.693, 0.0], [-16.925, 0.0, 0.0], [0.0, 0.0, 24.922]], "symbols": ["Se", "Se", "Pd", "Pd", "Se", "Se", "Se", "Se", "Pd", "Pd", "Se", "Se", "Se", "Se", "Pd", "Pd", "Se", "Se", "Se", "Se", "Pd", "Pd", "Se", "Se", "Se", "Se", "Pd", "Pd", "Se", "Se", "Se", "Se", "Pd", "Pd", "Se", "Se", "Ta", "Ta", "Ta", "Ta", "Ta", "Ta", "Ta", "Ta", "Ta", "Ta", "Ta", "Ta", "Ta", "Ta", "Ta", "Ta", "Ta", "Ta", "Ta", "Ta", "Ta", "Ta", "Ta", "Ta", "Ta", "Ta", "Ta", "Ta", "Ta", "Ta", "Ta", "Ta", "Ta", "Ta", "Ta", "Ta", "Ta", "Ta", "Ta", "Ta", "Ta", "Ta", "Ta", "Ta", "Ta", "Ta", "Ta", "Ta", "Ta", "Ta", "Ta", "Ta", "Ta", "Ta", "Ta", "Ta", "Ta", "Ta", "Ta", "Ta", "Ta", "Ta", "Ta", "Ta", "Ta", "Ta", "Ta", "Ta", "Ta", "Ta", "Ta", "Ta", "Ta", "Ta", "Ta", "Ta", "Ta", "Ta", "Ta", "Ta", "Ta", "Ta", "Ta", "Ta", "Ta", "Ta", "Ta", "Ta", "Ta", "Ta"], "positions_A": [[-11.104, -0.467, 17.795], [-9.661, 3.047, 16.891], [-9.432, 0.734, 16.291], [-5.786, 5.813, 14.95], [-7.749, 4.379, 15.643], [-7.116, 1.015, 14.604], [-10.868, 6.013, 14.634], [-10.854, 8.875, 17.919], [-9.749, 7.715, 16.11], [-5.101, 10.038, 14.779], [-9.856, 10.665, 14.553], [-7.896, 8.076, 14.497], [-5.233, -0.196, 17.422], [-4.269, 2.894, 14.663], [-3.506, 0.5, 15.811], [-0.144, 3.426, 15.867], [-1.545, 4.867, 14.484], [-1.047, 1.159, 15.592], [-5.038, 7.207, 16.928], [-6.253, 9.418, 16.965], [-3.482, 7.571, 14.886], [-0.289, 9.554, 14.858], [-2.574, 9.914, 16.047], [-0.895, 7.371, 16.101], [1.316, -1.685, 17.128], [2.801, 2.874, 17.504], [1.621, 1.553, 15.795], [4.958, 3.469, 16.37], [3.21, 4.27, 14.488], [5.127, 1.583, 14.538], [1.33, 4.747, 17.208], [2.265, 7.863, 17.242], [1.463, 6.882, 14.945], [3.883, 9.687, 17.176], [2.424, 11.37, 14.473], [4.25, 8.764, 14.557], [-2.741, 9.841, 13.423], [-0.97, 7.224, 13.527], [-7.476, 10.389, 13.375], [-5.576, 7.837, 13.32], [-3.793, 5.243, 13.349], [-1.866, 2.459, 13.461], [0.025, 0.115, 13.405], [-12.191, 11.02, 13.301], [-10.331, 8.382, 13.412], [-8.449, 5.714, 13.506], [-6.633, 3.341, 13.491], [-4.685, 0.621, 13.349], [-15.049, 9.062, 13.41], [-13.194, 6.52, 13.365], [-11.304, 3.823, 13.352], [-9.441, 1.364, 13.415], [-16.056, 4.546, 13.435], [-14.122, 1.974, 13.315], [-0.45, 9.45, 11.788], [-15.556, 6.826, 11.798], [-5.139, 10.084, 11.738], [-3.266, 7.503, 11.781], [-1.415, 4.865, 11.724], [-16.475, 2.299, 11.768], [-14.586, 11.377, 11.695], [-9.842, 10.722, 11.738], [-7.988, 8.091, 11.719], [-6.122, 5.519, 11.769], [-4.236, 2.925, 11.757], [-2.334, 0.319, 11.743], [-12.694, 8.759, 11.707], [-10.806, 6.148, 11.755], [-8.941, 3.561, 11.77], [-7.056, 0.992, 11.752], [-13.657, 4.242, 11.713], [-11.76, 1.617, 11.689], [-15.044, 9.095, 10.105], [-13.164, 6.496, 10.105], [-2.821, 9.744, 10.105], [-0.94, 7.146, 10.105], [-15.984, 4.547, 10.105], [-14.104, 1.949, 10.105], [-12.223, 11.044, 10.105], [-7.522, 10.394, 10.105], [-5.642, 7.795, 10.105], [-3.761, 5.197, 10.105], [-1.88, 2.598, 10.105], [0.0, 0.0, 10.105], [-10.343, 8.445, 10.105], [-8.462, 5.847, 10.105], [-6.582, 3.248, 10.105], [-4.701, 0.65, 10.105], [-11.283, 3.898, 10.105], [-9.403, 1.299, 10.105], [-12.694, 8.77, 8.45], [-10.813, 6.171, 8.45], [-0.47, 9.419, 8.45], [-15.514, 6.821, 8.45], [-13.634, 4.222, 8.45], [-11.753, 1.624, 8.45], [-9.873, 10.719, 8.45], [-5.171, 10.069, 8.45], [-3.291, 7.471, 8.45], [-1.41, 4.872, 8.45], [-16.454, 2.274, 8.45], [-14.574, 11.368, 8.45], [-7.992, 8.12, 8.45], [-6.112, 5.522, 8.45], [-4.231, 2.923, 8.45], [-2.351, 0.325, 8.45], [-8.932, 3.573, 8.45], [-7.052, 0.974, 8.45], [-10.343, 8.445, 7.026], [-8.462, 5.847, 7.026], [-15.044, 9.095, 7.026], [-13.164, 6.496, 7.026], [-11.283, 3.898, 7.026], [-9.403, 1.299, 7.026], [-7.522, 10.394, 7.026], [-2.821, 9.744, 7.026], [-0.94, 7.146, 7.026], [-15.984, 4.547, 7.026], [-14.104, 1.949, 7.026], [-12.223, 11.044, 7.026], [-5.642, 7.795, 7.026], [-3.761, 5.197, 7.026], [-1.88, 2.598, 7.026], [0.0, 0.0, 7.026], [-6.582, 3.248, 7.026], [-4.701, 0.65, 7.026]]}}, {"contact_thickness": "6 planes", "contact_strains": [0.0419, -0.0286], "area_A2": 197.9, "weight": 0.5, "values": {"electron_barrier_eV": 1.311, "hole_barrier_eV": 0.934, "work_function_of_slab_underside_eV": 3.884, "vacuum_level_change_on_adding_sheet_eV": 1.424, "rigid_work_of_separation_J_per_m2": 6.461, "spacing_between_outer_planes_A": 1.607}, "largest_force_eV_per_A": 0.008, "structure_from_learned_potential": {"cell_A": [[0.0, 11.693, 0.0], [-16.925, 0.0, 0.0], [0.0, 0.0, 26.575]], "symbols": ["Se", "Se", "Pd", "Pd", "Se", "Se", "Se", "Se", "Pd", "Pd", "Se", "Se", "Se", "Se", "Pd", "Pd", "Se", "Se", "Se", "Se", "Pd", "Pd", "Se", "Se", "Se", "Se", "Pd", "Pd", "Se", "Se", "Se", "Se", "Pd", "Pd", "Se", "Se", "Ta", "Ta", "Ta", "Ta", "Ta", "Ta", "Ta", "Ta", "Ta", "Ta", "Ta", "Ta", "Ta", "Ta", "Ta", "Ta", "Ta", "Ta", "Ta", "Ta", "Ta", "Ta", "Ta", "Ta", "Ta", "Ta", "Ta", "Ta", "Ta", "Ta", "Ta", "Ta", "Ta", "Ta", "Ta", "Ta", "Ta", "Ta", "Ta", "Ta", "Ta", "Ta", "Ta", "Ta", "Ta", "Ta", "Ta", "Ta", "Ta", "Ta", "Ta", "Ta", "Ta", "Ta", "Ta", "Ta", "Ta", "Ta", "Ta", "Ta", "Ta", "Ta", "Ta", "Ta", "Ta", "Ta", "Ta", "Ta", "Ta", "Ta", "Ta", "Ta", "Ta", "Ta", "Ta", "Ta", "Ta", "Ta", "Ta", "Ta", "Ta", "Ta", "Ta", "Ta", "Ta", "Ta", "Ta", "Ta", "Ta", "Ta", "Ta", "Ta", "Ta", "Ta", "Ta", "Ta", "Ta", "Ta", "Ta", "Ta", "Ta", "Ta", "Ta", "Ta", "Ta", "Ta", "Ta", "Ta"], "positions_A": [[-10.441, -0.629, 19.575], [-9.452, 2.915, 18.745], [-9.221, 0.675, 17.88], [-6.152, 5.336, 16.45], [-8.274, 4.919, 17.662], [-7.173, 1.096, 16.183], [-11.542, 5.677, 17.112], [-10.568, 8.636, 19.369], [-9.686, 7.145, 17.519], [-5.064, 9.994, 16.519], [-9.843, 10.674, 16.158], [-7.849, 8.128, 16.201], [-5.442, -0.087, 18.424], [-4.335, 2.945, 16.239], [-3.408, 0.839, 17.479], [0.013, 3.414, 17.468], [-1.506, 4.826, 16.12], [-0.993, 1.253, 17.217], [-4.454, 5.952, 18.139], [-5.157, 8.227, 18.475], [-3.336, 7.607, 16.535], [-0.393, 9.564, 16.517], [-2.622, 10.247, 17.619], [-0.902, 7.396, 17.762], [0.705, -1.209, 18.722], [2.899, 3.009, 19.115], [1.606, 1.282, 17.868], [5.152, 3.427, 18.177], [3.076, 4.2, 15.992], [5.14, 1.688, 16.224], [1.428, 4.896, 18.77], [2.327, 8.882, 18.151], [1.436, 6.78, 16.62], [4.479, 10.013, 18.644], [2.453, 11.451, 16.142], [4.441, 8.728, 16.113], [-2.736, 9.801, 15.062], [-0.934, 7.199, 15.208], [-7.437, 10.411, 15.072], [-5.58, 7.762, 15.088], [-3.794, 5.266, 15.09], [-1.883, 2.476, 15.095], [0.045, 0.091, 15.106], [-12.161, 11.063, 14.999], [-10.223, 8.36, 15.008], [-8.548, 5.74, 15.168], [-6.665, 3.26, 14.938], [-4.728, 0.605, 15.055], [-14.969, 9.077, 15.231], [-13.128, 6.479, 15.069], [-11.331, 3.972, 15.087], [-9.47, 1.367, 14.985], [-16.101, 4.559, 14.987], [-14.14, 1.946, 14.93], [-0.413, 9.426, 13.476], [-15.526, 6.849, 13.47], [-5.137, 10.04, 13.424], [-3.261, 7.494, 13.446], [-1.459, 4.874, 13.374], [-16.49, 2.274, 13.389], [-14.575, 11.341, 13.356], [-9.828, 10.714, 13.375], [-7.94, 8.088, 13.395], [-6.133, 5.543, 13.418], [-4.256, 2.921, 13.398], [-2.345, 0.319, 13.418], [-12.678, 8.761, 13.366], [-10.809, 6.159, 13.376], [-9.0, 3.602, 13.43], [-7.04, 0.975, 13.355], [-13.643, 4.252, 13.315], [-11.781, 1.637, 13.359], [-15.044, 9.095, 11.796], [-13.164, 6.496, 11.796], [-2.821, 9.744, 11.796], [-0.94, 7.146, 11.796], [-15.984, 4.547, 11.796], [-14.104, 1.949, 11.796], [-12.223, 11.044, 11.796], [-7.522, 10.394, 11.796], [-5.642, 7.795, 11.796], [-3.761, 5.197, 11.796], [-1.88, 2.598, 11.796], [0.0, 0.0, 11.796], [-10.343, 8.445, 11.796], [-8.462, 5.847, 11.796], [-6.582, 3.248, 11.796], [-4.701, 0.65, 11.796], [-11.283, 3.898, 11.796], [-9.403, 1.299, 11.796], [-12.694, 8.77, 10.099], [-10.813, 6.171, 10.099], [-0.47, 9.419, 10.099], [-15.514, 6.821, 10.099], [-13.634, 4.222, 10.099], [-11.753, 1.624, 10.099], [-9.873, 10.719, 10.099], [-5.171, 10.069, 10.099], [-3.291, 7.471, 10.099], [-1.41, 4.872, 10.099], [-16.454, 2.274, 10.099], [-14.574, 11.368, 10.099], [-7.992, 8.12, 10.099], [-6.112, 5.522, 10.099], [-4.231, 2.923, 10.099], [-2.351, 0.325, 10.099], [-8.932, 3.573, 10.099], [-7.052, 0.974, 10.099], [-10.343, 8.445, 8.43], [-8.462, 5.847, 8.43], [-15.044, 9.095, 8.43], [-13.164, 6.496, 8.43], [-11.283, 3.898, 8.43], [-9.403, 1.299, 8.43], [-7.522, 10.394, 8.43], [-2.821, 9.744, 8.43], [-0.94, 7.146, 8.43], [-15.984, 4.547, 8.43], [-14.104, 1.949, 8.43], [-12.223, 11.044, 8.43], [-5.642, 7.795, 8.43], [-3.761, 5.197, 8.43], [-1.88, 2.598, 8.43], [0.0, 0.0, 8.43], [-6.582, 3.248, 8.43], [-4.701, 0.65, 8.43], [-7.992, 8.12, 7.0], [-6.112, 5.522, 7.0], [-12.694, 8.77, 7.0], [-10.813, 6.171, 7.0], [-8.932, 3.573, 7.0], [-7.052, 0.974, 7.0], [-5.171, 10.069, 7.0], [-0.47, 9.419, 7.0], [-15.514, 6.821, 7.0], [-13.634, 4.222, 7.0], [-11.753, 1.624, 7.0], [-9.873, 10.719, 7.0], [-3.291, 7.471, 7.0], [-1.41, 4.872, 7.0], [-16.454, 2.274, 7.0], [-14.574, 11.368, 7.0], [-4.231, 2.923, 7.0], [-2.351, 0.325, 7.0]]}, "structure_after_dft": {"cell_A": [[0.0, 11.693, 0.0], [-16.925, 0.0, 0.0], [0.0, 0.0, 26.575]], "symbols": ["Se", "Se", "Pd", "Pd", "Se", "Se", "Se", "Se", "Pd", "Pd", "Se", "Se", "Se", "Se", "Pd", "Pd", "Se", "Se", "Se", "Se", "Pd", "Pd", "Se", "Se", "Se", "Se", "Pd", "Pd", "Se", "Se", "Se", "Se", "Pd", "Pd", "Se", "Se", "Ta", "Ta", "Ta", "Ta", "Ta", "Ta", "Ta", "Ta", "Ta", "Ta", "Ta", "Ta", "Ta", "Ta", "Ta", "Ta", "Ta", "Ta", "Ta", "Ta", "Ta", "Ta", "Ta", "Ta", "Ta", "Ta", "Ta", "Ta", "Ta", "Ta", "Ta", "Ta", "Ta", "Ta", "Ta", "Ta", "Ta", "Ta", "Ta", "Ta", "Ta", "Ta", "Ta", "Ta", "Ta", "Ta", "Ta", "Ta", "Ta", "Ta", "Ta", "Ta", "Ta", "Ta", "Ta", "Ta", "Ta", "Ta", "Ta", "Ta", "Ta", "Ta", "Ta", "Ta", "Ta", "Ta", "Ta", "Ta", "Ta", "Ta", "Ta", "Ta", "Ta", "Ta", "Ta", "Ta", "Ta", "Ta", "Ta", "Ta", "Ta", "Ta", "Ta", "Ta", "Ta", "Ta", "Ta", "Ta", "Ta", "Ta", "Ta", "Ta", "Ta", "Ta", "Ta", "Ta", "Ta", "Ta", "Ta", "Ta", "Ta", "Ta", "Ta", "Ta", "Ta", "Ta", "Ta", "Ta"], "positions_A": [[-11.33, -0.062, 19.271], [-9.688, 3.158, 18.71], [-9.329, 0.909, 17.849], [-6.169, 5.348, 16.443], [-8.269, 4.948, 17.763], [-7.168, 1.06, 16.277], [-10.914, 6.107, 16.283], [-10.998, 9.282, 19.532], [-9.939, 7.896, 17.849], [-5.144, 9.965, 16.442], [-9.855, 10.709, 16.198], [-8.014, 8.129, 16.204], [-5.555, -0.374, 18.492], [-4.264, 2.764, 16.234], [-3.526, 0.363, 17.389], [0.758, 2.378, 16.479], [-1.4, 4.718, 16.14], [-1.151, 1.059, 17.295], [-4.08, 5.513, 17.916], [-5.474, 7.548, 17.916], [-3.327, 7.602, 16.458], [-0.27, 9.502, 16.518], [-2.552, 9.807, 17.776], [-0.9, 7.333, 17.761], [1.166, -1.634, 18.801], [2.694, 3.206, 19.358], [2.906, 1.21, 17.973], [4.875, 3.394, 18.192], [3.381, 4.329, 16.169], [5.22, 1.652, 16.167], [0.892, 4.284, 18.182], [2.261, 7.986, 18.929], [1.452, 6.966, 16.596], [3.679, 10.021, 18.806], [2.37, 11.42, 16.109], [4.233, 8.821, 16.207], [-2.766, 9.824, 15.115], [-0.952, 7.178, 15.167], [-7.468, 10.383, 15.048], [-5.648, 7.717, 15.098], [-3.76, 5.193, 15.167], [-1.883, 2.384, 15.156], [0.009, 0.057, 15.083], [-12.189, 11.072, 14.972], [-10.361, 8.434, 15.061], [-8.519, 5.712, 15.203], [-6.626, 3.245, 14.998], [-4.732, 0.533, 14.969], [-15.033, 9.103, 15.028], [-13.18, 6.566, 15.004], [-11.25, 3.886, 14.976], [-9.408, 1.366, 14.985], [-15.914, 4.636, 15.141], [-14.032, 2.022, 15.006], [-0.477, 9.446, 13.45], [-15.548, 6.845, 13.428], [-5.147, 10.008, 13.395], [-3.29, 7.467, 13.46], [-1.411, 4.858, 13.393], [-16.455, 2.303, 13.434], [-14.582, 11.394, 13.339], [-9.845, 10.722, 13.37], [-7.985, 8.075, 13.399], [-6.11, 5.511, 13.428], [-4.236, 2.91, 13.395], [-2.35, 0.289, 13.385], [-12.7, 8.786, 13.354], [-10.808, 6.176, 13.382], [-8.932, 3.59, 13.418], [-7.048, 0.96, 13.367], [-13.638, 4.256, 13.359], [-11.744, 1.636, 13.321], [-15.044, 9.095, 11.797], [-13.164, 6.496, 11.797], [-2.821, 9.744, 11.797], [-0.94, 7.146, 11.797], [-15.984, 4.547, 11.797], [-14.104, 1.949, 11.797], [-12.223, 11.044, 11.797], [-7.522, 10.394, 11.797], [-5.642, 7.795, 11.797], [-3.761, 5.197, 11.797], [-1.88, 2.598, 11.797], [0.0, 0.0, 11.797], [-10.343, 8.445, 11.797], [-8.462, 5.847, 11.797], [-6.582, 3.248, 11.797], [-4.701, 0.65, 11.797], [-11.283, 3.898, 11.797], [-9.403, 1.299, 11.797], [-12.694, 8.77, 10.105], [-10.813, 6.171, 10.105], [-0.47, 9.419, 10.105], [-15.514, 6.821, 10.105], [-13.634, 4.222, 10.105], [-11.753, 1.624, 10.105], [-9.873, 10.719, 10.105], [-5.171, 10.069, 10.105], [-3.291, 7.471, 10.105], [-1.41, 4.872, 10.105], [-16.454, 2.274, 10.105], [-14.574, 11.368, 10.105], [-7.992, 8.12, 10.105], [-6.112, 5.522, 10.105], [-4.231, 2.923, 10.105], [-2.351, 0.325, 10.105], [-8.932, 3.573, 10.105], [-7.052, 0.974, 10.105], [-10.343, 8.445, 8.467], [-8.462, 5.847, 8.467], [-15.044, 9.095, 8.467], [-13.164, 6.496, 8.467], [-11.283, 3.898, 8.467], [-9.403, 1.299, 8.467], [-7.522, 10.394, 8.467], [-2.821, 9.744, 8.467], [-0.94, 7.146, 8.467], [-15.984, 4.547, 8.467], [-14.104, 1.949, 8.467], [-12.223, 11.044, 8.467], [-5.642, 7.795, 8.467], [-3.761, 5.197, 8.467], [-1.88, 2.598, 8.467], [0.0, 0.0, 8.467], [-6.582, 3.248, 8.467], [-4.701, 0.65, 8.467], [-7.992, 8.12, 7.044], [-6.112, 5.522, 7.044], [-12.694, 8.77, 7.044], [-10.813, 6.171, 7.044], [-8.932, 3.573, 7.044], [-7.052, 0.974, 7.044], [-5.171, 10.069, 7.044], [-0.47, 9.419, 7.044], [-15.514, 6.821, 7.044], [-13.634, 4.222, 7.044], [-11.753, 1.624, 7.044], [-9.873, 10.719, 7.044], [-3.291, 7.471, 7.044], [-1.41, 4.872, 7.044], [-16.454, 2.274, 7.044], [-14.574, 11.368, 7.044], [-4.231, 2.923, 7.044], [-2.351, 0.325, 7.044]]}}], "notes_on_the_results": {"notes": ["in the first cell, the atoms of the sheet's lowest plane lie from 1.07 to 2.70 Å over the contact's top plane, and the barriers are means over places that differ by up to 0.93 eV", "in the second cell, the atoms of the sheet's lowest plane lie from 1.04 to 2.71 Å over the contact's top plane, and the barriers are means over places that differ by up to 1.34 eV", "a bond in the sheet has changed by over 10%, so the barriers only say where the free sheet's edges would lie"]}, "run_times": ["starting structure from the learned potential PET-MAD, 2 runs (126 to 144 atoms): 152 to 172 s each on 16 vCPUs (AMD EPYC).", "r²SCAN+rVV10 relaxation in our DFT code, 5 runs (126 to 144 atoms): 2,925 to 5,706 s each on 60 vCPUs (AMD EPYC, Intel Xeon).", "r²SCAN+rVV10 single point in our DFT code, 2 runs (126 to 144 atoms): 217 to 292 s each on 60 vCPUs (Intel Xeon).", "r²SCAN+rVV10 single points on the whole and its two parts in our DFT code, 2 runs (126 to 144 atoms): 361 to 556 s each on 60 vCPUs (AMD EPYC, Intel Xeon)."]}